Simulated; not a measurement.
{"formula": "La4SiSbN", "space_group": "Cmcm", "property": "relaxed structure and formation energy", "method": {"name": "r²SCAN+rVV10", "program": "dft", "known_error": "On compounds with a large volume per atom in our tests, it missed measured formation enthalpies by 0.06 eV per atom and volumes by 1.7% on average. Its competing phases and elements may have used any of our builds. Put on one zero, their energies agreed within 0.13 meV per atom in nine of ten, but about one magnetic run in fifty ended in another state."}, "notes": ["A learned potential took the relaxation's first steps, and DFT finished it. No distortion of lower symmetry was looked for, except any that an order of spins or orbitals brings, so the crystal may be unstable against one.", "The values with spin–orbit coupling rest on a further run, with no atom moved and the spins started along c. All the others leave it out.", "The hull is built from a list of measured and predicted phases of these elements, in the same method. Most of those were relaxed by a learned potential and then loosely by DFT, which in a few left the potential's cell as it was.", "The states at the Fermi level are averaged over about 0.1 eV.", "A label such as La1 counts that element's sites, in the structure's order.", "Our list of phases has no other structure of this formula, so none was compared.", "r²SCAN+rVV10 can give a metal moments that are too large, or that the real one lacks, and can choose the wrong order."], "values": {"formation_energy_eV_per_atom": -1.109, "energy_above_hull_meV_per_atom": 76, "cohesive_energy_eV_per_atom": 5.3, "band_gap_eV": 0.0, "states_at_fermi_level_per_eV_per_atom": 0.55, "unenhanced_sommerfeld_coefficient_mJ_per_K2_per_mol_of_atoms": 1.29, "density_g_per_cm3": 6.0, "volume_Å3_per_atom": 28.44, "magnetic_order": "ferromagnetic", "kind_of_order_is_decided_in_this_method": true, "net_moment_μB_per_formula_unit": 1.26, "formation_energy_with_spin_orbit_eV_per_atom": -1.111, "band_gap_with_spin_orbit_eV": 0.0, "states_at_fermi_level_with_spin_orbit_per_eV_per_atom": 0.55, "dimensions_of_bonding": 3, "is_polar": false, "nearest_neighbours_Å": {"La–N": 2.39, "La–Si": 3.12, "La–Sb": 3.32}, "neighbours": {"La1": "3 Si (1 at 3.12 and 2 at 3.49 Å), 2 Sb at 3.48 Å and 6 La (4 at 3.98 and 2 at 4.09 Å)", "La2": "1 N at 2.39 Å, 3 Sb (1 at 3.32 and 2 at 3.42 Å), 2 Si at 3.44 Å and 4 La at 3.76 Å", "La3": "2 N at 2.45 Å (180° apart), 2 Si at 3.36 Å, 8 La at 3.39 to 3.98 Å and 2 Sb at 3.41 Å", "Si": "9 La at 3.12 to 3.49 Å", "Sb": "9 La at 3.32 to 3.48 Å", "N": "5 La (1 at 2.39 and 4 at 2.45 Å) [NLa₅ square pyramid]"}, "lowest_mixture_of_other_formulas": [{"formula": "La2SbN", "space_group": "P4/nmm", "share_of_atoms": 0.352, "formation_energy_eV_per_atom": -1.608, "structure_is_by_analogy": true}, {"formula": "La5Si3", "space_group": "I4/mcm", "share_of_atoms": 0.308, "formation_energy_eV_per_atom": -0.685, "structure_is_from": "the Materials Project"}, {"formula": "La5SiSb2", "space_group": "Pnma", "share_of_atoms": 0.22, "formation_energy_eV_per_atom": -1.056, "structure_is_by_analogy": true}, {"formula": "La6N5", "space_group": "C2/m", "share_of_atoms": 0.121, "formation_energy_eV_per_atom": -1.466, "structure_is_from": "Alexandria"}], "energy_above_that_mixture_meV_per_atom": 76}, "structure": {"cell": {"a": 6.796, "b": 17.285, "c": 6.779}, "sites": [["La", "4c", 0, 0.0661, 0.25], ["La", "4c", 0, 0.4176, 0.25], ["La", "8d", 0.25, 0.25, 0], ["Si", "4c", 0, 0.8858, 0.25], ["Sb", "4c", 0, 0.6098, 0.25], ["N", "4c", 0, 0.2792, 0.25]], "relaxed_in": "r²SCAN+rVV10", "before_relaxation": {"source": "a calculated one from the Alexandria database", "space_group": "Cmcm", "cell": {"a": 6.838, "b": 17.206, "c": 6.828}, "sites": [["La", "4c", 0, 0.065, 0.25], ["La", "4c", 0, 0.4168, 0.25], ["La", "8d", 0.25, 0.25, 0], ["Si", "4c", 0, 0.8849, 0.25], ["Sb", "4c", 0, 0.6095, 0.25], ["N", "4c", 0, 0.2785, 0.25]]}}, "notes_on_the_results": {"notes": ["The formation energy is relative to double hcp La, diamond Si, rhombohedral Sb and N₂ molecules."]}, "run_times": {"relaxation_and_ground_state": ["The learned potential PET-MAD, first guess at the structure, which DFT may not use (14 atoms): 14 s on 4 vCPUs (AMD EPYC).", "r²SCAN+rVV10 single point (14 atoms, 36 k-points, spin-polarised): 37 s on 4 vCPUs (AMD EPYC).", "r²SCAN+rVV10 single point, 15 runs: from 6 s (14 atoms, 120 k-points, light settings) to 1.7 min (56 atoms, 36 k-points, spin-polarised, light settings) on 16 vCPUs, summing to 7.3 min.", "r²SCAN+rVV10 relaxation, 2 runs (spin-polarised): 30 s (14 atoms, 120 k-points, 6 steps) and 55 s (28 atoms, 48 k-points, 5 steps) on 16 vCPUs (AMD EPYC).", "r²SCAN+rVV10 single point with band energies (14 atoms, 216 k-points, bands at 102 k-points, spin-polarised): 42 s on 16 vCPUs (AMD EPYC).", "r²SCAN+rVV10 single point with density of states (14 atoms, 75 k-points, 600-point k-mesh for the density of states, spin-polarised): 32 s on 16 vCPUs (AMD EPYC).", "r²SCAN+rVV10+SOC single point with density of states (14 atoms, 75 k-points, 600-point k-mesh for the density of states): 1.8 min on 16 vCPUs (AMD EPYC).", "Together these used 3.2 vCPU-hours."]}}